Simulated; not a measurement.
{"material": "amorphous SiO₂/largely crystalline HfO₂ with an oxide layer of 75% Mo and 25% Pb", "family": "dipole layers between amorphous silica and largely crystalline hafnia", "design": {"dopant": "Mo", "codopant": "Pb", "share": 25}, "added_cations_1e14_per_cm2": {"Mo": 5.44, "Pb": 1.81}, "method": "Learned potentials made this structure. NEP89 quenched the two films, and PET-MAD relaxed them, and then, with every mass set to 25 u, melted the middle of the stack at 5000 K, held it at 3200 K for 4.5 ps, cooled it to 1400 K in 9 ps and then to 100 K, and relaxed it. r²SCAN at 500 eV (PAW, Γ point, dipole correction) then relaxed it for up to 12 steps, towards 0.12 eV/Å. Atoms tagged 0 stayed where the potentials put them, and those tagged 2 moved as one body. The undoped stacks' and crystalline oxides' values were calculated beforehand in the DFT code, with the same PAW files. A threshold shift is the vacuum step of a blank, which is the same stack with a layer of HfO₂, less this stack's.", "check_against_measurements": "This method missed its check: for six elements, differences between mean shifts were 0.32 V off, where 0.25 was allowed and predicting no change gives 0.44. That supports a large change's direction, and not its size. The other quantities are unchecked. No measured shift was compared for Mo. No measured shift was compared for Pb.", "limits": "There is no silicon channel, gate metal or fixed charge, and the layer was put at the interface by hand. The potentials have no explicit long-range electrostatics. PET-MAD's energies favour large dipoles more than r²SCAN's do, so it probably exaggerates differences between layers. The slab's free faces can set its gap. The melt's height is fixed by an assumed volume for each oxide, which the added thickness mostly repeats.", "note": "This is one small glass. Its step scatters from glass to glass by 0.6 to 1.2 V, depending on the layer, so only the mean of many is a prediction. A state's shares are as the DFT code divides it among the atoms, and another division would give other shares.", "zero_of_the_shifts": "The blank only adds HfO₂ to HfO₂, which should shift nothing, yet its vacuum step lies 0.26 ± 0.05 V from that of the stack with no layer, for an unknown cause. So the zero of these shifts is unsure by about that much, and those from the blank were mostly more negative than the measured ones.", "threshold_shift_of_all_cells_V": {"mean": -0.467, "standard_error": 0.072, "cells": 124, "mean_from_the_stack_with_no_layer": -0.209}, "r2SCAN": {"vacuum_step_hafnia_less_silica_eV": -0.013, "slab_gap_eV": 2.698, "highest_filled_state_shares": {"Si": 0.0, "O": 0.95, "Hf": 0.05, "Pb": 0.0, "Mo": 0.0}, "lowest_empty_state_shares": {"Si": 0.0, "O": 0.37, "Hf": 0.05, "Pb": 0.0, "Mo": 0.57}, "threshold_shift_V": -0.384, "largest_force_left_eV_per_angstrom": 0.155, "dopants": {"Mo": {"effective_coordination_number": 4.14, "oxygen_bond_angstrom": 1.804, "share_of_its_oxygens_on_Si": 0.11, "share_of_its_oxygens_on_Hf": 0.75}, "Pb": {"effective_coordination_number": 4.4, "oxygen_bond_angstrom": 2.392, "share_of_its_oxygens_on_Si": 0.1, "share_of_its_oxygens_on_Hf": 0.6}}, "Si_O_Si_bridges": 45, "oxygens_on_one_Si": 6, "O_O_bonds": 0}, "structure_from_the_learned_potentials": {"cell_angstrom": [10.5, 10.5, 32.0], "elements": "Si O O Si Si Si Si O O Si Si O Si O O O O O O Si O O Si O O O O Si O Si O Si O O O O O O Si O O O Si O Si O Si Si O Si O Si Si O O Si O O O O O O O Si O Si O O O O O O O O O O Hf O O O O O O Hf Hf O Hf Hf Hf Hf O Hf O O Hf Hf Hf O O O O O O Hf Hf O O O O O O O Hf O O Hf O O O O O Hf O Hf O O O O O O O Hf O Hf O Hf Hf O O O Hf O Hf Hf O O Pb O Mo O Pb O O Mo O Mo O O O Mo O O O O O Mo O Mo O O O O", "tags": "1110011111001010100011011001101010001010101110000111001010011011011101011112112112111111121112112111212211211121221112212111221212211211211122111111111111111111111111111111", "positions_angstrom": [[6.885, 6.249, 16.571], [4.172, 4.354, 11.043], [3.32, 8.004, 11.755], [3.596, 3.694, 6.878], [5.059, 10.08, 8.698], [7.129, 5.409, 13.484], [1.818, 7.366, 11.77], [8.533, 8.552, 11.153], [5.81, 4.568, 13.096], [0.299, 1.008, 13.027], [6.963, 6.134, 8.466], [6.933, 4.547, 8.756], [9.953, 9.322, 11.149], [4.485, 0.013, 5.488], [4.5, 9.176, 17.705], [4.47, 0.942, 8.002], [9.697, 2.201, 12.902], [0.477, 1.61, 8.145], [4.698, 9.013, 7.55], [1.615, 8.083, 7.337], [3.149, 4.871, 13.464], [10.184, 5.8, 9.6], [4.222, 6.594, 6.831], [0.076, 4.297, 11.705], [8.171, 3.506, 10.993], [10.227, 4.294, 7.487], [6.672, 10.283, 8.865], [4.392, 9.164, 11.51], [4.085, 2.511, 12.904], [5.058, 1.201, 6.485], [7.125, 6.027, 14.993], [3.952, 9.093, 6.086], [9.987, 10.421, 9.96], [4.401, 7.62, 5.55], [2.312, 8.982, 6.128], [0.42, 6.954, 7.265], [1.425, 7.107, 13.296], [8.428, 6.353, 7.763], [4.309, 3.187, 9.914], [5.656, 6.439, 7.573], [1.688, 1.346, 12.278], [4.059, 3.789, 8.426], [3.282, 1.438, 11.984], [3.401, 1.926, 10.433], [7.258, 3.255, 9.68], [4.502, 2.638, 6.034], [7.608, 0.792, 7.966], [0.862, 3.185, 7.962], [8.03, 2.126, 8.837], [7.161, 7.709, 11.268], [0.717, 0.678, 14.57], [0.802, 4.934, 10.407], [9.959, 5.845, 8.004], [2.048, 3.235, 6.862], [0.728, 8.335, 11.043], [10.395, 0.1, 8.399], [6.84, 7.023, 9.831], [1.39, 3.783, 9.389], [3.802, 5.15, 6.23], [4.27, 9.628, 9.98], [4.769, 9.645, 14.98], [8.996, 0.065, 7.537], [8.446, 4.44, 13.394], [4.306, 4.125, 12.663], [0.916, 9.347, 8.138], [9.214, 3.608, 12.232], [5.83, 2.623, 10.072], [5.923, 8.678, 11.762], [6.688, 1.162, 6.65], [1.901, 5.992, 10.902], [2.917, 7.122, 7.746], [7.338, 6.594, 12.414], [3.94, 0.102, 22.442], [1.176, 3.752, 22.001], [4.024, 5.332, 21.646], [6.671, 0.271, 26.512], [0.591, 4.577, 20.239], [2.494, 8.162, 15.88], [8.601, 6.048, 24.872], [7.46, 7.178, 20.242], [9.552, 5.44, 21.538], [9.865, 4.007, 24.131], [3.534, 2.562, 17.444], [5.479, 2.313, 23.549], [9.504, 7.364, 20.71], [5.733, 1.262, 16.532], [2.963, 7.333, 20.932], [5.942, 6.268, 21.574], [0.104, 2.377, 23.126], [5.198, 5.848, 25.382], [9.056, 7.547, 22.767], [2.836, 4.136, 23.247], [0.938, 2.728, 16.563], [3.511, 9.439, 25.34], [6.189, 10.177, 21.808], [10.235, 5.88, 23.522], [7.537, 7.626, 24.166], [6.277, 1.871, 21.576], [1.188, 4.841, 18.218], [9.221, 9.102, 19.294], [6.583, 4.849, 26.356], [6.471, 4.41, 20.892], [0.303, 7.548, 24.636], [5.431, 9.89, 25.322], [8.628, 9.287, 16.911], [6.353, 8.28, 22.524], [7.345, 2.714, 24.422], [6.222, 6.006, 23.588], [7.08, 4.857, 17.398], [3.16, 7.764, 22.836], [1.923, 2.511, 24.257], [8.32, 1.111, 19.485], [2.675, 0.582, 24.084], [5.996, 7.918, 25.492], [10.483, 9.076, 21.499], [6.225, 8.08, 18.804], [4.513, 4.72, 18.736], [6.316, 0.303, 23.705], [4.557, 4.134, 24.359], [0.576, 0.749, 19.977], [3.444, 6.579, 25.884], [4.618, 3.362, 20.378], [1.162, 6.476, 20.855], [2.593, 0.454, 20.869], [8.48, 9.305, 24.783], [9.824, 0.839, 24.227], [4.017, 1.384, 19.774], [8.836, 2.435, 26.461], [6.971, 9.794, 17.882], [1.772, 5.674, 23.85], [4.391, 1.325, 24.908], [5.227, 0.523, 18.34], [5.369, 3.786, 15.666], [8.113, 0.963, 25.343], [2.543, 3.646, 19.832], [10.131, 9.33, 23.546], [8.237, 4.09, 25.557], [8.267, 10.212, 21.765], [9.235, 2.253, 21.669], [5.739, 9.785, 19.933], [2.394, 7.706, 24.64], [1.39, 9.638, 24.388], [2.493, 6.221, 14.722], [7.879, 2.93, 20.401], [2.321, 7.24, 18.439], [5.496, 7.021, 17.053], [9.634, 4.223, 17.024], [4.01, 0.016, 12.328], [0.807, 0.995, 16.389], [9.748, 0.551, 17.129], [6.602, 0.561, 14.385], [7.876, 2.665, 16.049], [2.654, 9.156, 20.308], [9.474, 0.046, 20.333], [6.172, 2.548, 18.812], [0.831, 6.989, 17.6], [4.417, 6.978, 14.785], [9.391, 3.759, 19.34], [10.045, 6.547, 18.838], [3.027, 4.142, 17.907], [1.372, 0.847, 22.432], [3.07, 5.116, 16.41], [8.01, 9.627, 15.156], [0.757, 6.135, 15.981], [7.876, 7.357, 17.264], [4.239, 8.347, 15.984], [2.135, 0.267, 17.152], [6.359, 3.066, 16.822], [0.089, 8.522, 17.069], [4.869, 7.26, 20.124], [3.947, 2.748, 22.21], [10.076, 10.171, 12.516]]}, "structure_after_r2SCAN": {"cell_angstrom": [10.5, 10.5, 32.0], "elements": "Si O O Si Si Si Si O O Si Si O Si O O O O O O Si O O Si O O O O Si O Si O Si O O O O O O Si O O O Si O Si O Si Si O Si O Si Si O O Si O O O O O O O Si O Si O O O O O O O O O O Hf O O O O O O Hf Hf O Hf Hf Hf Hf O Hf O O Hf Hf Hf O O O O O O Hf Hf O O O O O O O Hf O O Hf O O O O O Hf O Hf O O O O O O O Hf O Hf O Hf Hf O O O Hf O Hf Hf O O Pb O Mo O Pb O O Mo O Mo O O O Mo O O O O O Mo O Mo O O O O", "tags": "1110011111001010100011011001101010001010101110000111001010011011011101011112112112111111121112112111212211211121221112212111221212211211211122111111111111111111111111111111", "positions_angstrom": [[6.751, 6.233, 16.552], [4.176, 4.359, 11.014], [3.306, 8.008, 11.777], [3.596, 3.694, 6.878], [5.059, 10.08, 8.698], [7.105, 5.436, 13.464], [1.81, 7.352, 11.779], [8.527, 8.606, 11.18], [5.792, 4.603, 13.053], [0.287, 1.076, 13.04], [6.963, 6.134, 8.466], [6.933, 4.547, 8.756], [9.966, 9.347, 11.182], [4.485, 0.013, 5.488], [4.329, 9.193, 17.619], [4.47, 0.942, 8.002], [9.662, 2.225, 12.834], [0.477, 1.61, 8.145], [4.698, 9.013, 7.55], [1.615, 8.083, 7.337], [3.098, 4.85, 13.386], [10.18, 5.801, 9.596], [4.222, 6.594, 6.831], [0.072, 4.331, 11.702], [8.161, 3.55, 10.972], [10.227, 4.294, 7.487], [6.672, 10.283, 8.865], [4.369, 9.164, 11.499], [4.111, 2.515, 12.881], [5.058, 1.201, 6.485], [7.042, 6.03, 14.977], [3.952, 9.093, 6.086], [10.01, 10.427, 9.969], [4.401, 7.62, 5.55], [2.312, 8.982, 6.128], [0.42, 6.954, 7.265], [1.401, 7.043, 13.287], [8.428, 6.353, 7.763], [4.31, 3.18, 9.908], [5.656, 6.439, 7.573], [1.688, 1.396, 12.307], [4.059, 3.789, 8.426], [3.274, 1.456, 11.98], [3.39, 1.928, 10.424], [7.251, 3.256, 9.674], [4.502, 2.638, 6.034], [7.608, 0.792, 7.966], [0.862, 3.185, 7.962], [8.03, 2.126, 8.837], [7.163, 7.742, 11.262], [0.644, 0.925, 14.624], [0.807, 4.946, 10.4], [9.959, 5.845, 8.004], [2.048, 3.235, 6.862], [0.719, 8.336, 11.068], [10.395, 0.1, 8.399], [6.863, 7.041, 9.825], [1.39, 3.783, 9.389], [3.802, 5.15, 6.23], [4.253, 9.617, 9.965], [4.693, 9.526, 14.898], [8.996, 0.065, 7.537], [8.431, 4.481, 13.371], [4.297, 4.134, 12.635], [0.916, 9.347, 8.138], [9.199, 3.65, 12.21], [5.829, 2.61, 10.065], [5.91, 8.702, 11.74], [6.688, 1.162, 6.65], [1.912, 6.008, 10.865], [2.917, 7.122, 7.746], [7.327, 6.634, 12.412], [3.761, 0.096, 22.337], [1.002, 3.762, 21.927], [3.791, 5.275, 21.482], [6.48, 0.286, 26.418], [0.415, 4.544, 20.171], [2.375, 8.082, 15.86], [8.41, 6.062, 24.778], [7.263, 7.1, 20.196], [9.368, 5.431, 21.451], [9.674, 4.022, 24.037], [3.501, 2.224, 17.446], [5.29, 2.347, 23.486], [9.328, 7.351, 20.636], [5.695, 1.256, 16.398], [2.747, 7.392, 20.794], [5.709, 6.254, 21.48], [-0.094, 2.391, 23.052], [5.008, 5.862, 25.288], [8.848, 7.538, 22.677], [2.636, 4.146, 23.164], [0.903, 2.667, 16.976], [3.32, 9.453, 25.246], [5.757, 10.183, 21.748], [10.048, 5.889, 23.437], [7.347, 7.64, 24.072], [6.083, 1.904, 21.495], [1.131, 4.901, 18.241], [8.893, 9.058, 19.23], [6.392, 4.863, 26.262], [6.248, 4.407, 20.782], [0.112, 7.563, 24.542], [5.24, 9.904, 25.228], [8.472, 9.241, 16.807], [6.125, 8.317, 22.427], [7.154, 2.728, 24.328], [6.019, 6.019, 23.479], [6.924, 4.842, 17.375], [2.994, 7.738, 22.729], [1.732, 2.525, 24.163], [8.112, 1.14, 19.381], [2.484, 0.597, 23.991], [5.806, 7.933, 25.398], [10.289, 9.044, 21.413], [6.132, 8.094, 18.786], [4.154, 4.566, 18.612], [6.126, 0.318, 23.611], [4.366, 4.149, 24.265], [0.329, 0.679, 19.876], [3.254, 6.594, 25.79], [4.431, 3.302, 20.325], [0.973, 6.464, 20.789], [2.298, 0.585, 20.7], [8.289, 9.319, 24.689], [9.633, 0.854, 24.133], [3.982, 1.292, 19.794], [8.645, 2.449, 26.368], [6.796, 9.772, 17.694], [1.581, 5.688, 23.756], [4.2, 1.34, 24.814], [5.104, 0.556, 18.227], [5.281, 3.773, 15.561], [7.922, 0.978, 25.249], [2.249, 3.256, 19.711], [9.938, 9.336, 23.454], [8.046, 4.105, 25.463], [8.067, 10.239, 21.691], [9.043, 2.307, 21.59], [5.696, 9.806, 19.808], [2.204, 7.721, 24.546], [1.199, 9.652, 24.294], [2.416, 6.112, 14.731], [7.681, 2.932, 20.326], [2.185, 7.307, 18.444], [5.37, 7.008, 17.053], [9.5, 4.269, 17.031], [3.985, 0.022, 12.308], [0.654, 0.994, 16.472], [9.54, 0.543, 17.035], [6.476, 0.471, 14.279], [7.829, 2.744, 15.955], [2.469, 9.252, 20.279], [9.179, 0.017, 20.263], [6.028, 2.553, 18.682], [0.717, 7.004, 17.569], [4.303, 6.828, 14.854], [9.218, 3.762, 19.258], [9.889, 6.528, 18.749], [2.768, 3.803, 17.791], [1.192, 0.875, 22.346], [2.779, 4.653, 16.218], [7.917, 9.557, 15.027], [0.666, 6.116, 15.974], [7.762, 7.326, 17.215], [4.121, 8.295, 15.973], [1.874, 0.053, 17.152], [6.281, 3.046, 16.704], [-0.063, 8.511, 17.026], [4.677, 7.303, 20.04], [3.738, 2.72, 22.147], [10.129, 10.195, 12.552]]}, "run_times": ["melt and quench of 2 cells with the learned potential PET-MAD, 64 runs (172 atoms): 2,298 to 9,386 s each on 4 vCPUs (AMD EPYC, Intel Xeon).", "r²SCAN relaxation, 128 runs (172 atoms): 112 to 1,208 s each on 16 vCPUs (AMD EPYC, Intel Xeon).", "HSE06 single point, 4 runs (172 atoms): 526 to 946 s each on 16 vCPUs (AMD EPYC, Intel Xeon)."]}